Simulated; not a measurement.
{"formula": "MgGaAl", "space_group": "Pnma", "property": "electric field gradients and quadrupole couplings", "method": {"name": "r²SCAN", "program": "dft", "known_error": "In our tests on 74 crystals, 83 quadrupole couplings of various elements lay typically 10% from the measured ones, and within 25% four times in five, though small ones can be far off."}, "notes": ["The gradients are for atoms at rest. Vzz is the tensor's principal value of largest size. A coupling is the size of eQVzz/h, for the isotope's tabulated quadrupole moment Q (Stone, IAEA, INDC(NDS)-0833, 2021)."], "caution": "Some of these results are doubtful; see the notes after them.", "structure": {"cell": {"a": 6.94, "b": 4.051, "c": 7.8}, "sites": [["Mg", "4c", 0.0338, 0.25, 0.1659], ["Ga", "4c", 0.2599, 0.25, 0.8704], ["Al", "4c", 0.1361, 0.25, 0.5578]], "relaxed_in": "r²SCAN", "starting_structure": "a calculated one from the Alexandria database"}, "values": {"sites": {"Mg": {"Vzz_1e21_V_per_m2": -0.34, "asymmetry": 0.07, "isotope": "25Mg", "quadrupole_coupling_size_MHz": 1.63, "highest_NQR_line_MHz": 0.488}, "Ga": {"Vzz_1e21_V_per_m2": -1.35, "asymmetry": 0.25, "isotope": "69Ga", "quadrupole_coupling_size_MHz": 5.58, "highest_NQR_line_MHz": 2.82}, "Al": {"Vzz_1e21_V_per_m2": 0.28, "asymmetry": 1.0, "isotope": "27Al", "quadrupole_coupling_size_MHz": 0.995, "highest_NQR_line_MHz": 0.263}}}, "ground_state": {"method": "r²SCAN", "program": "dft", "energy_above_hull_meV_per_atom": 0, "magnetic_order": "none"}, "notes_on_the_results": {"notes": ["At Al, a coarser mesh of k-points changes the gradient by 8%.", "By Löwdin's projections, Al's p orbital along the axis of Vzz holds 0.75 electrons, and the two across it 0.77 each on average. These counts move charge from anions to cations, so they compare only between sites with like neighbours, and to about 0.03 electron. In our tests an imbalance of under 0.2 electron followed the gradient poorly.", "At Mg and Ga, a coarser mesh of k-points may change the gradient by up to a quarter, or by 0.04 × 10²¹ V/m² where it is small.", "Where the asymmetry is near 1, Vzz's sign and axis say little."]}, "run_times": {"this_property": ["r²SCAN single point with electric field gradients, 2 runs (12 atoms): 8 s (420 k-points) and 12 s (840 k-points) on 16 vCPUs (AMD EPYC).", "r²SCAN single point (12 atoms, 420 k-points): 12 s on 16 vCPUs (AMD EPYC).", "Together these used 8.5 vCPU-minutes."]}}